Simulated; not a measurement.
{"material": "amorphous GaYO₃ on 4H-SiC", "family": "amorphous insulators on GaN and silicon carbide", "design": {"channel": "4H-SiC", "host": "Y", "guest": "Ga", "share": 0.5, "nitrogen": 0}, "what": "one cell of amorphous GaYO₃", "formula": "Ga22Y22O66", "method": "Quenched from the melt with the learned potential PET-MAD, which also gave the vibrations, and relaxed with its cell in r²SCAN (our DFT code). The gap with vibrations is from one snapshot, so its difference from the gap at rest is noisy. A gap is at Γ. It passes over one filled level for every 20 anions, and up to as many empty ones that are spread over fewer than ten atoms. The optical permittivity is from r²SCAN in VASP.", "check_against_measurements": {"summary": "Barriers for holes were compared with 18 photoemission values from three groups, mostly of simple oxides on GaN. A change of insulator within one group's values was 0.63 eV off, against 1.03 eV for predicting no change, but among the metal oxides alone it was hardly better than predicting no change. Barriers for electrons failed the same check (1.6 eV off, no better than no change), and oxynitrides, the interface's own dipole and the other properties are unchecked.", "properties": {"barrier for holes": {"bar": "missed, with an error in a change of 0.63 eV, where 0.5 was allowed and predicting no change gives 1.03", "least_change_taken_as_resolved": "0.65 eV"}}, "failed": {"barrier for electrons": "an error in a change of 1.63 eV, against a bar of 0.50 and 1.60 for predicting no change"}}, "known_limit": "Against 12 measured cases on GaN and SiC, ten of this method's conduction edges were within about 0.8 eV, as often high as low. MgO's was about 3 eV too low, and that of an oxide of Al and Ti 1.5 eV too high. So a change in the barrier for electrons between insulators was no better than predicting none.", "caveats": ["By our own rule, a cell is partly crystallised if its cations' strongest Bragg peak is over half a perfect crystal's. Glassy ones have 0.15 to 0.4 of it, and some lie between.", "The hybrid's gaps of these glasses can miss those of real films by about 2 eV either way. Silica's is 9.9 eV against a measured 8.9 (Afanas'ev and Stesmans, 2000), and MgO's barriers on GaN are 2.3 eV for holes and 0.1 for electrons, against a measured 1.2 and 2.8 (Supardan and colleagues, 2019)."], "quench_ps": 13.8, "partly_crystallised": false, "density_g_cm3": 4.891, "optical_permittivity_zz": 3.45, "gap_ev": {"r2scan": 3.454, "hse06": 4.52, "dielectric_dependent_pbe0": 5.636, "dielectric_dependent_pbe0_with_vibrations": 5.258}, "cations": {"Ga": {"anions_around": 4.136, "median_bond_angstrom": 1.851}, "Y": {"anions_around": 6.727, "median_bond_angstrom": 2.319}}, "largest_force_left_ev_angstrom": 0.027, "structure_from_learned_potential": {"lattice_angstrom": [[11.57, 0.0, 0.0], [0.0, 11.57, 0.0], [0.0, 0.0, 11.57]], "sites_fractional": [["O", 0.8352, 0.2336, 0.9307], ["Ga", 0.6348, 0.0783, 0.0775], ["O", 0.5843, 0.3347, 0.3511], ["O", 0.0393, 0.0258, 0.2292], ["Ga", 0.6257, 0.7736, 0.8788], ["O", 0.9751, 0.6424, 0.8711], ["Ga", 0.4758, 0.4227, 0.0206], ["O", 0.6293, 0.3776, 0.9898], ["O", 0.8466, 0.2771, 0.4212], ["Y", 0.0923, 0.6768, 0.4563], ["O", 0.5227, 0.3186, 0.7291], ["Y", 0.1343, 0.9429, 0.9545], ["O", 0.4963, 0.0244, 0.1269], ["Y", 0.2429, 0.1834, 0.4954], ["O", 0.0832, 0.3633, 0.9849], ["O", 0.7537, 0.9751, 0.0746], ["O", 0.8794, 0.2711, 0.666], ["Y", 0.4238, 0.8415, 0.1131], ["Ga", 0.9903, 0.4358, 0.0885], ["O", 0.2088, 0.1839, 0.2998], ["O", 0.7007, 0.5641, 0.2475], ["Ga", 0.8691, 0.7731, 0.5817], ["Ga", 0.841, 0.5977, 0.799], ["O", 0.216, 0.1103, 0.0674], ["Y", 0.0789, 0.9343, 0.6329], ["O", 0.4267, 0.1712, 0.4844], ["O", 0.235, 0.0455, 0.6382], ["O", 0.043, 0.0808, 0.8219], ["Ga", 0.1437, 0.6936, 0.163], ["Y", 0.2063, 0.2991, 0.121], ["O", 0.2828, 0.9192, 0.2315], ["O", 0.8426, 0.0602, 0.3655], ["Y", 0.9923, 0.1865, 0.3406], ["O", 0.5041, 0.0047, 0.6854], ["O", 0.3648, 0.3137, 0.0043], ["Y", 0.67, 0.5705, 0.0511], ["O", 0.2354, 0.451, 0.2514], ["Y", 0.3932, 0.6649, 0.5229], ["O", 0.3063, 0.7412, 0.6687], ["Ga", 0.5785, 0.4798, 0.298], ["O", 0.029, 0.5758, 0.1458], ["Ga", 0.348, 0.5671, 0.2605], ["Y", 0.9839, 0.3382, 0.8126], ["O", 0.2666, 0.684, 0.3681], ["O", 0.9485, 0.8934, 0.9367], ["O", 0.6997, 0.9057, 0.8438], ["O", 0.7481, 0.1036, 0.7449], ["Y", 0.3945, 0.1106, 0.9878], ["Ga", 0.1652, 0.4175, 0.5981], ["O", 0.2951, 0.5285, 0.8012], ["O", 0.1642, 0.8618, 0.7922], ["O", 0.6188, 0.998, 0.4392], ["O", 0.5012, 0.5503, 0.9305], ["Ga", 0.1937, 0.0494, 0.2156], ["Y", 0.6894, 0.1792, 0.3506], ["O", 0.4822, 0.4978, 0.1627], ["O", 0.8334, 0.4437, 0.0828], ["O", 0.5957, 0.8266, 0.249], ["O", 0.2073, 0.5673, 0.5595], ["O", 0.9864, 0.5236, 0.3943], ["O", 0.3433, 0.9245, 0.9557], ["O", 0.4529, 0.5371, 0.3832], ["Y", 0.5149, 0.3497, 0.5355], ["Ga", 0.5708, 0.8518, 0.4042], ["O", 0.0375, 0.0909, 0.4998], ["O", 0.8176, 0.4444, 0.7945], ["Ga", 0.2747, 0.8474, 0.3726], ["Y", 0.1497, 0.6512, 0.7433], ["Ga", 0.9514, 0.7464, 0.9924], ["O", 0.8779, 0.7474, 0.4242], ["O", 0.3169, 0.3486, 0.5867], ["O", 0.3047, 0.6774, 0.1483], ["O", 0.5941, 0.7252, 0.4994], ["O", 0.106, 0.3342, 0.4648], ["O", 0.5867, 0.1191, 0.9235], ["Ga", 0.7585, 0.3059, 0.0501], ["Y", 0.8385, 0.1151, 0.568], ["Ga", 0.6167, 0.0282, 0.7904], ["Y", 0.3522, 0.8964, 0.7549], ["O", 0.3159, 0.1511, 0.8278], ["O", 0.0244, 0.7405, 0.6235], ["O", 0.0321, 0.3374, 0.2164], ["Y", 0.3459, 0.3407, 0.7818], ["O", 0.1413, 0.8742, 0.4572], ["O", 0.4126, 0.8533, 0.4475], ["O", 0.7035, 0.2004, 0.155], ["O", 0.0309, 0.4763, 0.6764], ["O", 0.6519, 0.1968, 0.5495], ["Ga", 0.7041, 0.8358, 0.1312], ["Ga", 0.6482, 0.6066, 0.5874], ["Ga", 0.1007, 0.4283, 0.3342], ["Y", 0.9666, 0.9186, 0.3646], ["O", 0.7296, 0.656, 0.8937], ["O", 0.4877, 0.7594, 0.8067], ["O", 0.1069, 0.7736, 0.034], ["O", 0.0471, 0.7525, 0.2769], ["O", 0.5048, 0.5627, 0.6529], ["O", 0.887, 0.9286, 0.5922], ["Ga", 0.4359, 0.6061, 0.7951], ["Ga", 0.5358, 0.0796, 0.5473], ["O", 0.7847, 0.6643, 0.6595], ["O", 0.59, 0.766, 0.0374], ["Ga", 0.1764, 0.1378, 0.7571], ["Y", 0.7006, 0.2927, 0.7805], ["Y", 0.8468, 0.0361, 0.8996], ["Y", 0.8792, 0.6302, 0.2697], ["O", 0.8289, 0.7313, 0.1078], ["Y", 0.8785, 0.4149, 0.5436], ["O", 0.6943, 0.4642, 0.5405], ["O", 0.1523, 0.2913, 0.7241]]}, "structure_after_r2scan": {"lattice_angstrom": [[11.359, -0.097, 0.239], [-0.097, 11.713, 0.011], [0.239, 0.011, 11.607]], "sites_fractional": [["O", 0.838, 0.2324, 0.9295], ["Ga", 0.6334, 0.0783, 0.0792], ["O", 0.5866, 0.3373, 0.3547], ["O", 0.0422, 0.0233, 0.2346], ["Ga", 0.6312, 0.7696, 0.8829], ["O", 0.9779, 0.6358, 0.8726], ["Ga", 0.4761, 0.4248, 0.0107], ["O", 0.6313, 0.3754, 0.9856], ["O", 0.849, 0.2749, 0.4242], ["Y", 0.0869, 0.6783, 0.4571], ["O", 0.5202, 0.316, 0.7337], ["Y", 0.1349, 0.9416, 0.9474], ["O", 0.4879, 0.0264, 0.1216], ["Y", 0.2411, 0.1893, 0.4927], ["O", 0.0855, 0.3614, 0.9852], ["O", 0.7519, 0.9753, 0.0741], ["O", 0.8803, 0.2731, 0.6695], ["Y", 0.4214, 0.8451, 0.1076], ["Ga", 0.9931, 0.4369, 0.0907], ["O", 0.2112, 0.1854, 0.2968], ["O", 0.6994, 0.5652, 0.2435], ["Ga", 0.8651, 0.775, 0.5877], ["Ga", 0.8419, 0.5956, 0.7978], ["O", 0.2171, 0.1076, 0.0671], ["Y", 0.0779, 0.9354, 0.6363], ["O", 0.4281, 0.1751, 0.4873], ["O", 0.2341, 0.0514, 0.6319], ["O", 0.0405, 0.0677, 0.8156], ["Ga", 0.1415, 0.697, 0.1594], ["Y", 0.2076, 0.2968, 0.1188], ["O", 0.2867, 0.9205, 0.2362], ["O", 0.8414, 0.0615, 0.368], ["Y", 0.9954, 0.184, 0.3382], ["O", 0.504, 0.008, 0.692], ["O", 0.3666, 0.3121, 0.999], ["Y", 0.6723, 0.5679, 0.0531], ["O", 0.2369, 0.4526, 0.2441], ["Y", 0.391, 0.6583, 0.5189], ["O", 0.3234, 0.7182, 0.6875], ["Ga", 0.5751, 0.4763, 0.2936], ["O", 0.0287, 0.5755, 0.1493], ["Ga", 0.348, 0.5716, 0.2529], ["Y", 0.9802, 0.345, 0.8152], ["O", 0.2669, 0.6864, 0.3651], ["O", 0.9466, 0.8887, 0.9315], ["O", 0.7029, 0.9037, 0.844], ["O", 0.7538, 0.1012, 0.7447], ["Y", 0.3967, 0.1116, 0.9776], ["Ga", 0.1679, 0.4221, 0.5956], ["O", 0.2852, 0.5221, 0.8052], ["O", 0.1694, 0.858, 0.7848], ["O", 0.6124, 0.0009, 0.4419], ["O", 0.5022, 0.5489, 0.9182], ["Ga", 0.1996, 0.049, 0.2159], ["Y", 0.6889, 0.1803, 0.3543], ["O", 0.4862, 0.4973, 0.1544], ["O", 0.8343, 0.4413, 0.0781], ["O", 0.5924, 0.8325, 0.2534], ["O", 0.2062, 0.5735, 0.5579], ["O", 0.9854, 0.525, 0.3947], ["O", 0.346, 0.9251, 0.9481], ["O", 0.4493, 0.5415, 0.3743], ["Y", 0.5198, 0.3523, 0.5425], ["Ga", 0.5684, 0.8542, 0.4098], ["O", 0.0399, 0.0948, 0.498], ["O", 0.8117, 0.4451, 0.7938], ["Ga", 0.2761, 0.847, 0.3749], ["Y", 0.1456, 0.6464, 0.7451], ["Ga", 0.9478, 0.7445, 0.9889], ["O", 0.877, 0.7442, 0.4314], ["O", 0.3189, 0.3553, 0.5864], ["O", 0.3054, 0.681, 0.1429], ["O", 0.5953, 0.727, 0.5011], ["O", 0.1077, 0.3409, 0.464], ["O", 0.5949, 0.1185, 0.9225], ["Ga", 0.7578, 0.3046, 0.0492], ["Y", 0.8417, 0.1188, 0.5687], ["Ga", 0.6213, 0.0225, 0.7907], ["Y", 0.3607, 0.8841, 0.7537], ["O", 0.3042, 0.1554, 0.831], ["O", 0.0198, 0.7404, 0.6294], ["O", 0.0305, 0.3385, 0.2176], ["Y", 0.3383, 0.3426, 0.785], ["O", 0.139, 0.8721, 0.4616], ["O", 0.4072, 0.8498, 0.4603], ["O", 0.7002, 0.1998, 0.1563], ["O", 0.0306, 0.479, 0.6769], ["O", 0.6529, 0.1975, 0.554], ["Ga", 0.704, 0.8354, 0.1334], ["Ga", 0.648, 0.6077, 0.5859], ["Ga", 0.0997, 0.4305, 0.3316], ["Y", 0.9641, 0.9191, 0.372], ["O", 0.7438, 0.6635, 0.9041], ["O", 0.4971, 0.7565, 0.808], ["O", 0.1051, 0.7753, 0.0312], ["O", 0.047, 0.7543, 0.2787], ["O", 0.5011, 0.5551, 0.6459], ["O", 0.8868, 0.9293, 0.5862], ["Ga", 0.4277, 0.6085, 0.7878], ["Ga", 0.5318, 0.0836, 0.5531], ["O", 0.7766, 0.6673, 0.668], ["O", 0.5901, 0.7642, 0.0419], ["Ga", 0.1726, 0.1392, 0.7515], ["Y", 0.6975, 0.2874, 0.7869], ["Y", 0.8489, 0.0346, 0.8985], ["Y", 0.877, 0.6329, 0.2746], ["O", 0.8302, 0.7331, 0.1139], ["Y", 0.8819, 0.4121, 0.5445], ["O", 0.6999, 0.4697, 0.5364], ["O", 0.1459, 0.2902, 0.7206]]}, "run_times": ["r²SCAN and HSE06 on the channel's crystal in our DFT code (8 atoms): 8 s on 16 vCPUs (Intel Xeon).", "melt, quench and vibrations of the glass with PET-MAD, 6 runs (110 atoms): 2,255 to 2,352 s each on 4 vCPUs (AMD EPYC).", "r²SCAN relaxation of the glass in our DFT code, 6 runs (110 atoms): 158 to 882 s each on 16 vCPUs (AMD EPYC, Intel Xeon).", "levels of the glass in our DFT code, once with HSE06 and twice with dielectric-dependent PBE0, 6 runs (110 atoms): 280 to 1,529 s each on 16 vCPUs (AMD EPYC, Intel Xeon).", "melt and quench of the insulator on the channel with PET-MAD, 10 runs (280 atoms): 622 to 1,478 s each on 16 vCPUs (AMD EPYC, Intel Xeon).", "r²SCAN relaxation of the stack in our DFT code, 10 runs (376 atoms): 293 to 908 s each on 16 vCPUs (AMD EPYC, Intel Xeon)."]}